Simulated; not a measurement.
{"formula": "MnMoN2", "space_group": "Pbcm", "property": "electric field gradients and quadrupole couplings", "method": {"name": "r²SCAN", "program": "dft", "known_error": "In our tests on 74 crystals, none a known magnet or with a U, 83 quadrupole couplings lay typically 10% from the measured ones, but small ones can be far off, and in four salts with nearly degenerate d orbitals Fe's Mössbauer splittings were mostly 1.6 to 3 times too large."}, "notes": ["The gradients are for atoms at rest. Vzz is the tensor's principal value of largest size. A coupling is the size of eQVzz/h, for the isotope's tabulated quadrupole moment Q (Stone, IAEA, INDC(NDS)-0833, 2021).", "The gradients are those of the magnetic state, whose order, uneven filling of the orbitals or slight distortion can give a site a gradient or an asymmetry that the structure's symmetry forbids. Where it makes a site's atoms differ, the largest is given. An NQR line leaves out the hyperfine field of that order, which would split it.", "The remaining notes are on the crystal's structure and ground state.", "r²SCAN can choose the wrong magnetic order, or give one to a crystal that really has none."], "caution": "The crystal's structure or ground state is in some doubt; see the notes after the results.", "values": {"sites": {"Mn": {"Vzz_1e21_V_per_m2": -3.88, "asymmetry": 0.03, "Vzz_axis": "along c", "isotope": "55Mn", "quadrupole_coupling_size_MHz": 31.0, "highest_NQR_line_MHz": 9.29}, "Mo": {"Vzz_1e21_V_per_m2": -3.24, "asymmetry": 0.16, "isotope": "95Mo", "quadrupole_coupling_size_MHz": 1.73, "highest_NQR_line_MHz": 0.515}, "N": {"Vzz_1e21_V_per_m2": -0.84, "asymmetry": 0.06, "isotope": "14N", "quadrupole_coupling_size_MHz": 0.414, "highest_NQR_line_MHz": 0.316}}}, "structure": {"cell": {"a": 2.896, "b": 5.037, "c": 11.014}, "sites": [["Mn", "4c", 0.2117, 0.25, 0], ["Mo", "4d", 0.2504, 0.2491, 0.25], ["N", "8e", 0.2526, 0.5838, 0.6319]], "relaxed_in": "r²SCAN", "starting_structure": "a calculated one from the Materials Project"}, "ground_state": {"method": "r²SCAN", "program": "dft", "energy_above_hull_meV_per_atom": 11, "magnetic_order": "antiferromagnetic"}, "notes_on_the_results": {"notes": ["By Löwdin's projections, Mn's d orbitals hold 5.41 electrons, and dxy + dx²−y² − (dxz + dyz)/2 − dz² is −0.06, with z along the axis of Vzz. These counts move charge from anions to cations, so they compare only between sites with like neighbours, and to about 0.03 electron. A positive imbalance makes Vzz more positive, but uneven p orbitals, which aren't counted, often outweigh it.", "The remaining notes are on the crystal's structure and ground state.", "The crystal's relaxation began in space group P6_3/mmc with 8 atoms in the primitive cell, and didn't keep that symmetry.", "The crystal lies 11 meV per atom above another structure of this formula, one from our own calculations in space group P6_3/mmc.", "A non-collinear magnetic order, of which none was calculated, is likely to be lower.", "Without a U, the gap in r²SCAN of a compound with moments on an open d shell can be several times too narrow."]}, "run_times": {"this_property": ["r²SCAN single point with electric field gradients (32 atoms, 192 k-points, spin-polarised): 76 s on 16 vCPUs (AMD EPYC).", "r²SCAN single point (32 atoms, 192 k-points, spin-polarised): 47 s on 16 vCPUs (AMD EPYC).", "Together these used 33 vCPU-minutes."]}}